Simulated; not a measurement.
{"formula": "MnRh3Ga4", "space_group": "P4/mmm", "property": "relaxed structure and formation energy", "method": {"name": "r²SCAN", "program": "dft", "known_error": "On magnetic metals in our tests, it missed measured formation enthalpies by 0.08 eV per atom and volumes by 2% on average. Its competing phases and elements may have used any of our builds. Put on one zero, their energies agreed within 0.13 meV per atom in nine of ten, but about one magnetic run in fifty ended in another state."}, "notes": ["A learned potential took the relaxation's first steps, and DFT finished it. No distortion of lower symmetry was looked for, except any that an order of spins or orbitals brings, so the crystal may be unstable against one.", "The hull is built from a list of measured and predicted phases of these elements, in the same method. Most of those were relaxed by a learned potential and then loosely by DFT, which in a few left the potential's cell as it was.", "In our tests the cohesive energies of 22 transition metals missed by 0.4 eV per atom on average, and a compound carries its elements' errors in proportion.", "The states at the Fermi level are averaged over about 0.1 eV.", "A label such as Rh1 counts that element's sites, in the structure's order.", "The formation energy is relative to antiferromagnetic δ-Mn (lower in r²SCAN than its usual form), fcc Rh and α-Ga.", "Our list of phases has no other structure of this formula, so none was compared.", "r²SCAN can give a metal moments that are too large, or that the real one lacks, and can choose the wrong order."], "values": {"formation_energy_eV_per_atom": -0.581, "energy_above_hull_meV_per_atom": 41, "cohesive_energy_eV_per_atom": 4.44, "band_gap_eV": 0.0, "states_at_fermi_level_per_eV_per_atom": 0.27, "unenhanced_sommerfeld_coefficient_mJ_per_K2_per_mol_of_atoms": 0.63, "density_g_per_cm3": 9.76, "volume_Å3_per_atom": 13.67, "magnetic_order": "ferromagnetic", "kind_of_order_is_decided_in_this_method": true, "net_moment_μB_per_formula_unit": 2.75, "dimensions_of_bonding": 3, "is_polar": false, "nearest_neighbours_Å": {"Rh–Ga": 2.58, "Mn–Ga": 2.65}, "neighbours": {"Mn": "8 Ga at 2.65 Å and 4 Mn at 2.95 Å", "Rh1": "8 Ga at 2.60 Å and 6 Rh (4 at 2.95 and 2 at 3.06 Å)", "Rh2": "8 Ga (4 at 2.58 and 4 at 2.62 Å) and 5 Rh (4 at 2.95 and 1 at 3.06 Å)", "Ga1": "4 Rh at 2.62 Å, 4 Mn at 2.65 Å and 4 Ga at 2.95 Å", "Ga2": "8 Rh (4 at 2.58 and 4 at 2.60 Å) and 4 Ga at 2.95 Å"}, "shortest_distances_of_other_pairs_Å": {"Mn–Rh": 3.22}, "lowest_mixture_of_other_formulas": [{"formula": "Rh3Ga5", "space_group": "P-1", "share_of_atoms": 0.429, "formation_energy_eV_per_atom": -0.633, "structure_is_from": "the Materials Project"}, {"formula": "MnRh4Ga3", "space_group": "R-3m", "share_of_atoms": 0.429, "formation_energy_eV_per_atom": -0.741, "structure_is_by_analogy": true}, {"formula": "MnGa", "space_group": "P4/mmm", "share_of_atoms": 0.143, "formation_energy_eV_per_atom": -0.236, "structure_is_from": "the Materials Project"}], "energy_above_that_mixture_meV_per_atom": 41}, "structure": {"cell": {"a": 2.953, "c": 12.543}, "sites": [["Mn", "1a", 0, 0, 0], ["Rh", "1b", 0, 0, 0.5], ["Rh", "2g", 0, 0, 0.2563], ["Ga", "2h", 0.5, 0.5, 0.1307], ["Ga", "2h", 0.5, 0.5, 0.3768]], "relaxed_in": "r²SCAN", "before_relaxation": {"source": "a calculated one from the Alexandria database", "space_group": "P4/mmm", "cell": {"a": 2.976, "c": 12.586}, "sites": [["Mn", "1a", 0, 0, 0], ["Rh", "1b", 0, 0, 0.5], ["Rh", "2g", 0, 0, 0.2528], ["Ga", "2h", 0.5, 0.5, 0.1261], ["Ga", "2h", 0.5, 0.5, 0.3753]]}}, "notes_on_the_results": {"notes": ["Its electrons could fill whole bands, but these overlap the next by at least 1.91 eV."]}, "run_times": {"relaxation_and_ground_state": ["The learned potential PET-OMat, first guess at the structure, which DFT may not use (8 atoms): 11 s on 4 vCPUs (AMD EPYC).", "r²SCAN single point, 10 runs (spin-polarised): from 9 s (8 atoms, 98 k-points) to 44 s (8 atoms, 864 k-points) on 4 vCPUs, summing to 4.2 min.", "r²SCAN single point, 9 runs (spin-polarised): from 14 s (16 atoms, 200 k-points, light settings) to 39 s (32 atoms, 200 k-points) on 16 vCPUs (AMD EPYC), summing to 3.9 min.", "r²SCAN relaxation, 5 runs (spin-polarised): from 10 s (8 atoms, 324 k-points, 6 steps) to 49 s (32 atoms, 135 k-points, 6 steps) on 16 vCPUs (AMD EPYC), summing to 1.9 min.", "r²SCAN single point (16 atoms, 392 k-points, spin-polarised): 3.3 min on 16 vCPUs (AMD EPYC).", "r²SCAN relaxation (16 atoms, 392 k-points, spin-polarised, 4 steps): 4.7 min on 16 vCPUs (AMD EPYC).", "r²SCAN single point with band energies (8 atoms, 800 k-points, bands at 207 k-points, spin-polarised): 17 s on 16 vCPUs (AMD EPYC).", "Together these used 4.0 vCPU-hours."]}}